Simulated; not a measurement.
{"title": "The resistivity that dilute Mo adds to W", "method": "Plane-wave PAW DFT in our DFT code, at 570 eV with a Fermi–Dirac smearing of 0.1 eV. In a small cell of 64 sites, r²SCAN relaxed each defect from one or more shaken starts with no symmetry, and the lowest end was searched for lower electronic and magnetic states in each functional but LAK, which is run without spin, and only where r²SCAN finds no moment. A moment that gains under 0.01 eV is dropped. That form, and up to two within 0.2 eV of it, were then relaxed with their symmetry held in a large cell of 216 sites at the crystal's own lattice, which chose between them. The resistivity is that of a lone defect in the infinite metal, to all orders in the large cell's self-consistent potential (on 4×4×4 k-points), and is averaged over its equivalent sites and orientations. One at.% is one defect for each 100 of the crystal's atoms. PBEsol, RPBE and LAK take the same structure, scaled to their own volume of the crystal. It's the cold, dilute limit, with no phonons, clusters or Kondo effect, and with no spin–orbit coupling unless that is named.", "our tests": "In our r²SCAN tests on about ten symmetric defects in six good metals, a denser mesh or a smearing of 0.04 eV changed the resistivity by at most 2%, and a cell of half the size by at most 4% (or 5% for one very weak scatterer). On 28 impurities' places, about twice as many fresh starts of the same kinds found nothing lower by more than about 0.01 eV, but other kinds of start often did. The functionals' spread is no bound on the error. Where H, B, C, N, O, F, P, S, Cl or Ar stands for a host atom, it was also searched from farther off that site. That found a lower form or pair at about one site in five, as their records say. Other guests had that search only in a few roomy hosts. About 600 of the searched sites also had a wider search in VASP, which led to a still lower form or pair at about 4% of them, so some of the rest probably have one too.", "lab check": "This method passed its lab check on elemental metals. The main method differed from the measured residual resistivities of 67 solutes and vacancies, in 12 elemental metals, by 30% on average, where our limit for passing is 35%. The 6 vacancies were off by a factor of 1.6 on average (5 too high), and the 12 solutes in cobalt by a factor of 1.6 on average (11 too low). The worst was a magnetic solute, too low by a factor of 4.9 in r²SCAN, but within a quarter in three other functionals. The main method differed from 6 less certain values, among them Ru's only two, by a factor of 2.3 on average. We found no measurement for Rh, Ir or a compound.", "host": {"formula": "W", "structure": "bcc", "space group": "Im-3m (229)", "a, b and c in r²SCAN, Å": [3.169, 3.169, 3.169]}, "defects": [{"defect": "Mo on the W site", "the added resistivity in the dilute limit, in µΩ·cm per at.%, as a mean over directions": {"r²SCAN": 0.066, "PBEsol": 0.064, "RPBE": 0.071, "LAK": 0.096}, "the methods' range, as % of their mean": 43, "that resistivity from the small cell, in r²SCAN": {"relaxed": 0.067, "with the host's atoms left on their sites": 0.067, "relaxed, with spin–orbit coupling": 0.157}, "the relaxed defect, in r²SCAN": {"nearest atoms' distances from it, Å (and those of their sites in the perfect crystal)": ["8 W at 2.74 (2.74)", "6 W at 3.17 (3.17)"], "largest move of a host atom, Å": 0.0, "swelling of the crystal at a fixed number of sites, Å³, from the stress": -0.3, "Bader charge, e": 0.16}, "search": {"starts": 1}, "doubts": ["Some of these results are doubtful; see the notes after them."], "notes_on_the_results": {"doubts": ["Spin–orbit coupling, which these values lack, raises the small cell's by 134%."]}}], "series": ["The resistivity of Mo in place of an atom in conductors for wiring", "The resistivity of foreign atoms on the W site of W"], "structures, in r²SCAN": {"crystal": {"primitive vectors, Å": [[-1.5845, 1.5845, 1.5845], [1.5845, -1.5845, 1.5845], [1.5845, 1.5845, -1.5845]], "atoms, Å": ["W 0 0 0"], "supercell, in primitive vectors": [[6, 0, 0], [0, 6, 0], [0, 0, 6]]}, "Mo on the W site": {"place in the crystal, Å": [0.0, 0.0, 0.0], "nearest atoms, from there": ["Mo 0 0 0", "W 1.583 1.583 -1.583", "W -1.583 -1.583 1.583", "W 1.583 -1.583 1.583", "W -1.583 1.583 -1.583", "W -1.583 1.583 1.583", "W 1.583 1.583 1.583", "W 1.583 -1.583 -1.583", "W -1.583 -1.583 -1.583", "W 3.17 0 0", "W -3.17 0 0", "W 0 3.17 0", "W 0 0 3.17", "W 0 -3.17 0", "W 0 0 -3.17", "W 0 -3.168 3.168", "W 0 3.168 -3.168", "W -3.168 0 3.168", "W 3.168 3.168 0", "W 3.168 0 3.168", "W -3.168 3.168 0", "W 0 3.168 3.168", "W 0 -3.168 -3.168", "W 3.168 0 -3.168", "W 3.168 -3.168 0", "W -3.168 0 -3.168", "W -3.168 -3.168 0"]}}, "run_times": ["r²SCAN relaxation of the perfect crystal in our DFT code (1 atoms): 5 s on 8 vCPUs (AMD EPYC).", "r²SCAN relaxations from several starts, without symmetry, in our DFT code (64 atoms): 820 s on 16 vCPUs (Intel Xeon).", "r²SCAN search for lower electronic states in our DFT code (64 atoms): 845 s on 16 vCPUs (Intel Xeon).", "PBEsol stresses of the perfect crystal, for its volume, in our DFT code (1 atoms): 7 s on 8 vCPUs (AMD EPYC).", "PBEsol search for lower electronic states in our DFT code (64 atoms): 413 s on 16 vCPUs (Intel Xeon).", "RPBE stresses of the perfect crystal, for its volume, in our DFT code (1 atoms): 7 s on 8 vCPUs (AMD EPYC).", "RPBE search for lower electronic states in our DFT code (64 atoms): 128 s on 16 vCPUs (AMD EPYC).", "r²SCAN relaxation in our DFT code (216 atoms): 125 s on 16 vCPUs (AMD EPYC).", "r²SCAN residual resistivity in our DFT code, 3 runs (64 to 216 atoms): 38 to 1,011 s each on 16 vCPUs (AMD EPYC, Intel Xeon).", "PBEsol residual resistivity in our DFT code (216 atoms): 888 s on 16 vCPUs (Intel Xeon).", "RPBE residual resistivity in our DFT code (216 atoms): 360 s on 16 vCPUs (AMD EPYC).", "LAK stresses of the perfect crystal, for its volume, in our DFT code (1 atoms): 7 s on 8 vCPUs (AMD EPYC).", "LAK residual resistivity in our DFT code, in which at least one calculation stopped for want of memory: 154 s on 16 vCPUs (AMD EPYC).", "LAK residual resistivity in our DFT code (216 atoms): 27 s on one H100.", "r²SCAN+SOC residual resistivity in our DFT code (64 atoms): 229 s on 16 vCPUs (AMD EPYC).", "r²SCAN single point on the perfect supercell in our DFT code, 2 runs (64 to 216 atoms): 17 to 57 s each on 16 vCPUs (AMD EPYC).", "PBEsol single point on the perfect supercell in our DFT code (216 atoms): 54 s on 16 vCPUs (AMD EPYC).", "RPBE single point on the perfect supercell in our DFT code (216 atoms): 72 s on 16 vCPUs (AMD EPYC).", "r²SCAN stresses of the perfect crystal, for its volume, in our DFT code (1 atoms): 6 s on 8 vCPUs (AMD EPYC)."]}